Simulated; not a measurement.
{"step": "CoCp(CO)2* → Co(cyclo[CCHCHCHCH])(CO)2* + H*", "abbreviations": {"Cp": "cyclopentadienyl, C5H5"}, "face": "CoSi₂(110)", "about": "Part of a network of reactions for the thermal atomic layer deposition of CoSi2 on itself. The slab was cut from the crystal at rev-vdW-DF2's lattice (a = 5.349 Å), and is 7.6 Å thick, with its lowest 60% of atoms held and Co and Si outermost. In rev-vdW-DF2 its surface energy is 16% above that of the lowest face that was tried, (111), at chemical potentials midway between those of the film's equilibria with its two neighbouring solids. In rev-vdW-DF2's tests of this slab with Cl, CO and an adatom, a finer k-mesh than the energies' moved an energy of adsorption by up to 0.03 eV (1.8%), a wider cell (where the site was the same) by 0.02 eV (1.3%), and more held layers by 0.03 eV (1.8%), where the percentages are of those energies' mean size.", "method": "Plane-wave PAW DFT in our DFT code. rev-vdW-DF2 made the structures and vibrations, from starts that learned potentials proposed, and r²SCAN+rVV10, optB88-vdW and RPBE are single points on those structures. optB88-vdW is close kin to rev-vdW-DF2, so their agreement shows little, and RPBE has no dispersion, so it binds large fragments too weakly. A star marks what is adsorbed. Each fragment is alone in its cell on a clean face, where a film that grows is crowded and rough. Energies are electronic, with no zero-point energy unless they say so. The slab is Co40Si80, with its lowest 72 atoms held, in a cell of 1.62 nm² by 25 Å, with a dipole correction. Its k-mesh is 2×2 shifted for structures and 2×2 shifted for energies, which are extrapolated from a Gaussian smearing of 0.2 eV. Each energy had a search for lower electronic states. rev-vdW-DF2's also tested for a magnet, and the other methods have spin only where it found one. Wavenumbers are with the slab held still, so by the reduced mass the stretch of a bond to one of its atoms is too low, by up to about half where that atom is much the lighter. Reactants and products are each at their lowest found, and apart, from runs that aren't among those timed here. For a metal complex that any cycle doses, a whole silane, H2, O2, O3 and N2O, that is only among the forms in which it lands from the gas. Free molecules and solids were relaxed in rev-vdW-DF2 too, in cells and meshes of their own, and each method has one cutoff for them and the slab. Atoms count as bonded within 1.22 times the sum of their covalent radii plus 0.1 Å, and hollows of different stacking aren't told apart.", "search": "The learned potential PET-MAD began 18 scans and 40 guesses with the bonds half made, and refined the lowest, which it also tried at 24 other places. Another learned potential climbed from 32 copies of the lowest tops. DFT tried 4 of the lowest paths, and a lower one may exist. Moves between sites and conformers are taken to be faster than the step. One calculator jumped between all these structures, which is the likely cause of any warning on its trajectory's energy.", "known_errors": ["Against 15 barriers of small molecules on Ru, Rh, Ir and NiAl, derived from measurements (three are those of functionals that match molecular beams, one of them RPBE), the mean absolute error was 0.41 eV (46% of the mean size) in rev-vdW-DF2, 0.50 (55%) in r²SCAN+rVV10, 0.35 (39%) in optB88-vdW and 0.16 (18%) in RPBE. On average rev-vdW-DF2 put the 7 from the gas 0.56 eV (77%) too low, the 5 splittings on the surface 0.29 eV (31%) too low and the 3 recombinations 0.28 eV (22%) too high. In rev-vdW-DF2, 29 differences between them of over 0.2 eV (0.87 on average) were 58% off, and 86% had the right sign. So rev-vdW-DF2 missed our pass mark (0.2 eV and 25%, with differences under 50% off and 85% right in sign). RPBE met it. Trends between faces are barely tested. No measured case had a halogen, a precursor or a large ligand, or was on Mo or a silicide.", "In all 26 whole reactions that were checked against tabulated enthalpies (of metal halides, carbonyls and RuO₄), all four methods put the way from the gaseous precursor to the film too far uphill, by a mean 1.6 to 1.9 eV a molecule (47% to 57% of the mean size). Their spread doesn't show this error, and how it's shared among the steps is unknown.", "A random 162 steps were searched again on PET-MAD alone, about three times as hard and from another seed. In rev-vdW-DF2 its top was over 0.1 eV lower (about 14% of a typical barrier) in 24, and that much higher in 11. Only 10 of the lower ones were converged saddles that lead to the products, and those were at most 0.5 eV lower.", "As a test of the program alone, VASP made r²SCAN+rVV10 single points on the same structures for 1099 steps of smaller fragments without spin. Its barriers differed from our DFT code's by a mean 0.004 eV (0.6% of their mean size), and by at most 0.03."], "outcome": "The top is a saddle that was converged on DFT's forces, with a negative curvature along its mode. DFT relaxations from its two sides gave the structures before and after it. Those could stop at 0.05 eV/Å, so either may be a shelf and no true minimum.", "top_above_the_reactants_eV": {"rev-vdW-DF2": 0.99, "r²SCAN+rVV10": 1.03, "optB88-vdW": 1.05, "RPBE": 1.02, "range": "0.06 eV, 6% of their mean size (0.06 eV without RPBE)"}, "top_above_the_free_molecule_eV": {"rev-vdW-DF2": -0.82, "r²SCAN+rVV10": -1.08, "optB88-vdW": -0.77, "RPBE": 0.74, "range": "1.82 eV, 213% of their mean size (0.31 eV without RPBE)", "signs": "differ, but only by RPBE's"}, "reaction_energy_eV": {"rev-vdW-DF2": -0.49, "r²SCAN+rVV10": -0.61, "optB88-vdW": -0.44, "RPBE": -0.35, "range": "0.26 eV, 55% of their mean size (0.17 eV without RPBE)", "signs": "agree"}, "rates": {"about": "By transition-state theory, at kT/h over the highest in free energy of the top and the two sides, with no tunnelling, diffusion or count of equivalent paths. Where two fragments meet, a constant is per site, and is to be multiplied by both coverages. The adsorbate's atoms vibrate harmonically on a rigid slab, with imaginary modes and those under 50 cm⁻¹ raised to that, which understates the entropy of what is loosely bound.", "°C": [200, 300, 400], "forward": {"rev-vdW-DF2_zero_point_change_to_the_top_eV": -0.2, "rev-vdW-DF2_prefactor_over_the_top_at_300_°C_per_s": "1.3e+13", "log10_rate_constant_per_s": {"rev-vdW-DF2": [4.6, 6.2, 7.3], "r²SCAN+rVV10": [4.2, 5.8, 7.0], "optB88-vdW": [4.0, 5.6, 6.8], "RPBE": [4.2, 5.9, 7.0], "range": [0.6, 0.6, 0.5], "range_without_RPBE": [0.6, 0.6, 0.5]}}, "backward": {"rev-vdW-DF2_zero_point_change_to_the_top_eV": -0.11, "rev-vdW-DF2_prefactor_over_the_top_at_300_°C_per_s": "7.8e+13", "log10_rate_constant_per_s": {"rev-vdW-DF2": [-0.8, 1.9, 3.8], "r²SCAN+rVV10": [-2.5, 0.5, 2.5], "optB88-vdW": [-0.9, 1.8, 3.7], "RPBE": [0.4, 2.8, 4.6], "range": [2.9, 2.3, 2.1], "range_without_RPBE": [1.7, 1.4, 1.3]}}, "from_the_gas": {"about": "Of an ideal gas that is trapped at every collision, and then either leaves or takes this step, on 15 sites a nm².", "collisions_per_site_and_s_at_10_Pa": [6000.0, 5500.0, 5000.0], "log10_chance_per_collision": {"rev-vdW-DF2": [0.0, 0.0, 0.0], "r²SCAN+rVV10": [0.0, 0.0, 0.0], "optB88-vdW": [0.0, 0.0, 0.0], "RPBE": [-11.3, -10.1, -9.2], "range": [11.3, 10.1, 9.2], "range_without_RPBE": [0.0, 0.0, 0.0]}}}, "in_rev-vdW-DF2": {"apart": {"CoCp(CO)2*": "Co to 2 Co and 2 Si; C to 1 Si; C to 1 Co", "Co(cyclo[CCHCHCHCH])(CO)2*": "Co to 2 Co and 1 Si; C to 1 Si; C to 1 Co (×2)", "H*": "H to 1 Co and 1 Si"}, "along_the_path": {"before": {"eV_against_the_top_on_the_structures_mesh": -0.98, "parting_C2–H3_Å": 1.11, "bonded": "Co to 2 Co and 2 Si; C to 1 Si; C to 1 Co"}, "top": {"eV_against_the_top_on_the_structures_mesh": 0.0, "parting_C2–H3_Å": 1.58, "bonded": "Co to 2 Co and 2 Si; C to 1 Si; H to 1 Co and 1 Si; C to 1 Co"}, "after": {"eV_against_the_top_on_the_structures_mesh": -0.71, "parting_C2–H3_Å": 2.42, "bonded": "Co to 2 Co and 2 Si; C to 2 Si; H to 1 Co and 1 Si; C to 1 Si; C to 1 Co"}}, "at_the_top": {"bonds_to_the_slab_Å": {"Co1–Si(s)": [2.25, 2.32], "Co1–Co(s)": [2.51, 2.68], "C2–Si(s)": [1.89], "H3–Co(s)": [1.76], "H3–Si(s)": [1.9], "C12–Co(s)": [2.0]}, "own_bonds_Å": {"Co1–C4": 2.24, "C2–C4": 1.49, "Co1–C6": 2.16, "C4–C6": 1.44, "C6–C8": 1.45, "C2–C10": 1.44, "C8–C10": 1.38, "Co1–C12": 1.87, "C12–O13": 1.17, "Co1–C14": 1.76, "C14–O15": 1.16}, "bader_charge_e": -1.12, "bader_charges_e": {"Co1": 0.29, "C2": -0.7, "C4": -0.18, "C6": -0.09, "C8": -0.01, "C10": -0.03, "C12": 0.77, "O13": -1.1, "C14": 0.9, "O15": -1.12}, "work_function_eV": {"clean": 5.1, "with_it": 4.98}, "d_band_centre_of_the_bonded_atoms_when_clean_eV": -1.15, "largest_move_of_a_slab_atom_Å": 0.14, "wavenumbers_cm-1": "1099i 44 66 72 89 116 128 163 187 201 210 227 278 284 292 397 427 461 478 516 566 590 688 753 792 810 821 858 897 956 1002 1026 1055 1104 1143 1243 1308 1359 1447 1844 1982 3080 3097 3104 3125", "structure_Å": "Co1 0.00 0.00 1.77; C2 -2.73 1.78 1.67; H3 -4.24 1.49 1.32; C4 -2.17 0.46 2.07; H5 -2.72 -0.46 1.88; C6 -1.40 0.66 3.26; H7 -1.30 -0.09 4.05; C8 -1.46 2.08 3.57; H9 -0.93 2.55 4.40; C10 -2.28 2.71 2.67; H11 -2.47 3.79 2.63; C12 1.25 1.34 2.13; O13 1.85 1.83 3.01; C14 0.46 -1.37 2.76; O15 0.75 -2.28 3.42; Co(s) 1.15 1.52 0.13; Co(s) -1.03 -1.68 -0.04; Si(s) 1.18 -0.92 0.00; Si(s) -1.01 0.65 -0.14; Si(s) -3.26 2.34 -0.06; Co(s) -5.45 1.42 0.04"}}, "notes": ["Whatever has over nine atoms other than H is in a wider cell than the rest. Each energy is taken against its own cell's clean slab."], "doubts": ["Some of these results are doubtful; see the notes after them."], "notes_on_the_results": {"doubts": ["On PET-MAD the molecule broke as it landed in 24 of 112 tries, so it probably also has a faster way to split than this one."]}, "run_times": ["a search for a fragment's poses with the learned potential PET-MAD (135 atoms): 2,858 s on 16 vCPUs (AMD EPYC).", "a search for a step's saddles with the learned potential PET-MAD (135 atoms): 1,574 s on 16 vCPUs (Intel Xeon).", "rev-vdW-DF2 search for a saddle and its ends in our DFT code, with the learned potential PET-MAD choosing the steps, 2 runs (135 atoms): 829 to 2,247 s each on 16 vCPUs (AMD EPYC).", "rev-vdW-DF2 relaxation of a slab in our DFT code (120 atoms): 55 s on 16 vCPUs (AMD EPYC).", "rev-vdW-DF2 single point on a slab in our DFT code, with a search for lower electronic states, 3 runs (120 to 135 atoms): 35 to 497 s each on 16 vCPUs (AMD EPYC).", "r²SCAN+rVV10 single point on a slab in our DFT code, with a search for lower electronic states, 2 runs (120 to 135 atoms): 244 to 339 s each on 16 vCPUs (Intel Xeon).", "optB88-vdW single point on a slab in our DFT code, with a search for lower electronic states, 2 runs (120 to 135 atoms): 44 to 81 s each on 16 vCPUs (AMD EPYC, Intel Xeon).", "RPBE single point on a slab in our DFT code, with a search for lower electronic states, 2 runs (120 to 135 atoms): 38 to 92 s each on 16 vCPUs (AMD EPYC, Intel Xeon).", "searches for saddles and their ends with a learned potential, and not DFT (135 atoms): 22 s on one shared H100.", "rev-vdW-DF2 force constants of an adsorbate by finite differences in our DFT code, 3 runs (135 atoms): 761 to 1,584 s each on 16 vCPUs (AMD EPYC, Intel Xeon)."]}